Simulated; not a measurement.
{"formula": "Sc2Rh5InSi2", "space_group": "P4/mbm", "property": "relaxed structure and formation energy", "method": {"name": "r²SCAN", "program": "dft", "known_error": "On alloys and other crystals with few anions or none in our tests, it missed measured formation enthalpies by 0.05 eV per atom and volumes by 1.5% on average. Its competing phases and elements may have used any of our builds. Put on one zero, their energies agreed within 0.13 meV per atom in nine of ten, but about one magnetic run in fifty ended in another state."}, "notes": ["A learned potential took the relaxation's first steps, and DFT finished it. No distortion of lower symmetry was looked for, except any that an order of spins or orbitals brings, so the crystal may be unstable against one.", "The hull is built from a list of measured and predicted phases of these elements, in the same method. Most of those were relaxed by a learned potential and then loosely by DFT, which in a few left the potential's cell as it was.", "In our tests the cohesive energies of 22 transition metals missed by 0.4 eV per atom on average, and a compound carries its elements' errors in proportion.", "The states at the Fermi level are averaged over about 0.1 eV.", "A label such as Rh1 counts that element's sites, in the structure's order.", "The formation energy is relative to hcp Sc (ferromagnetic in r²SCAN, unlike the real metal; the moments lower that metal by about 40 meV per Sc atom), fcc Rh, tetragonal In and diamond Si.", "Our list of phases has no other structure of this formula, so none was compared."], "values": {"formation_energy_eV_per_atom": -1.0, "energy_above_hull_meV_per_atom": 4, "cohesive_energy_eV_per_atom": 5.7, "band_gap_eV": 0.0, "states_at_fermi_level_per_eV_per_atom": 0.36, "unenhanced_sommerfeld_coefficient_mJ_per_K2_per_mol_of_atoms": 0.84, "density_g_per_cm3": 8.27, "volume_Å3_per_atom": 15.58, "magnetic_order": "none", "dimensions_of_bonding": 3, "is_polar": false, "nearest_neighbours_Å": {"Rh–Si": 2.36, "Sc–Si": 2.71, "Rh–In": 2.76}, "neighbours": {"Sc": "3 Si (1 at 2.71 and 2 at 2.87 Å), 10 Rh (2 at 2.90, 4 at 3.00 and 4 at 3.09 Å) and 2 Sc at 3.45 Å", "Rh1": "4 Si at 2.40 Å, 4 Rh at 2.79 Å and 4 Sc at 2.90 Å", "Rh2": "2 Si at 2.36 Å (94° apart), 2 In at 2.76 Å, 4 Rh (1 at 2.79, 1 at 2.87 and 2 at 3.04 Å) and 4 Sc (2 at 3.00 and 2 at 3.09 Å)", "In": "8 Rh at 2.76 Å [cube]", "Si": "6 Rh (4 at 2.36 and 2 at 2.40 Å) and 3 Sc (1 at 2.71 and 2 at 2.87 Å)"}, "shortest_distances_of_other_pairs_Å": {"Si–Si": 3.34, "In–In": 3.45, "Sc–In": 3.51, "In–Si": 3.76}, "lowest_mixture_of_other_formulas": [{"formula": "ScRh2In", "space_group": "Fm-3m", "share_of_atoms": 0.4, "formation_energy_eV_per_atom": -0.926, "structure_is_from": "the Materials Project"}, {"formula": "Sc4Rh7Si6", "space_group": "Im-3m", "share_of_atoms": 0.243, "formation_energy_eV_per_atom": -1.115, "structure_is_by_analogy": true}, {"formula": "ScRh4Si2", "space_group": "Pnma", "share_of_atoms": 0.2, "formation_energy_eV_per_atom": -1.029, "structure_is_from": "OQMD"}, {"formula": "ScRh6Si4", "space_group": "P-6m2", "share_of_atoms": 0.157, "formation_energy_eV_per_atom": -0.996, "structure_is_from": "OQMD"}], "energy_above_that_mixture_meV_per_atom": 4}, "structure": {"cell": {"a": 9.497, "c": 3.454}, "sites": [["Sc", "4g", 0.1738, 0.6738, 0], ["Rh", "2c", 0, 0.5, 0.5], ["Rh", "8j", 0.0718, 0.2148, 0.5], ["In", "2a", 0, 0, 0], ["Si", "4g", 0.3755, 0.8755, 0]], "relaxed_in": "r²SCAN", "before_relaxation": {"source": "a calculated one from the Alexandria database", "space_group": "P4/mbm", "cell": {"a": 9.559, "c": 3.483}, "sites": [["Sc", "4g", 0.1739, 0.6739, 0], ["Rh", "2c", 0, 0.5, 0.5], ["Rh", "8j", 0.0716, 0.2141, 0.5], ["In", "2a", 0, 0, 0], ["Si", "4g", 0.3758, 0.8758, 0]]}}, "notes_on_the_results": {"notes": ["The relaxed crystal is itself among the listed phases, one from Alexandria.", "No lower state came from starting with parallel or opposed spins."]}, "run_times": {"relaxation_and_ground_state": ["The learned potential PET-MAD, first guess at the structure, which DFT may not use (20 atoms): 13 s on 4 vCPUs (AMD EPYC).", "r²SCAN single point, 5 runs (20 atoms): from 16 s (108 k-points, light settings) to 40 s (108 k-points, spin-polarised, light settings) on 4 vCPUs (Intel Xeon), summing to 2.5 min.", "r²SCAN single point, 6 runs: from 10 s (20 atoms, 108 k-points, spin-polarised, light settings) to 62 s (40 atoms, 54 k-points, spin-polarised, light settings) on 16 vCPUs, summing to 3.0 min.", "r²SCAN relaxation, 2 runs (20 atoms): 13 s (112 k-points, 6 steps) and 16 s (288 k-points, 3 steps) on 16 vCPUs (AMD EPYC).", "r²SCAN single point with band energies (20 atoms, 144 k-points, bands at 102 k-points): 25 s on 16 vCPUs (Intel Xeon).", "Together these used 73 vCPU-minutes."]}}